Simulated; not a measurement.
{"formula": "La2GeS5", "space_group": "P2_1/c", "property": "electric field gradients and quadrupole couplings", "method": {"name": "r²SCAN", "program": "dft", "known_error": "In our tests on 74 crystals, 83 quadrupole couplings of various elements lay typically 10% from the measured ones, and within 25% four times in five, though small ones can be far off."}, "notes": ["The gradients are for atoms at rest. Vzz is the tensor's principal value of largest size. A coupling is the size of eQVzz/h, for the isotope's tabulated quadrupole moment Q (Stone, IAEA, INDC(NDS)-0833, 2021). A site's number counts its element's sites in the structure's order.", "The remaining notes are on the crystal's structure and ground state.", "The gap in r²SCAN is typically 20 to 30% too narrow, by our tests."], "caution": "Some of these results are doubtful; see the notes after them.", "structure": {"cell": {"a": 7.697, "b": 12.791, "c": 7.961, "beta": 101.33}, "sites": [["La", "4e", 0.1594, 0.1667, 0.1333], ["La", "4e", 0.2394, 0.5933, 0.0423], ["Ge", "4e", 0.338, 0.6166, 0.5921], ["S", "4e", 0.1297, 0.7054, 0.6966], ["S", "4e", 0.1365, 0.1206, 0.4979], ["S", "4e", 0.1713, 0.5272, 0.3823], ["S", "4e", 0.4198, 0.0068, 0.2827], ["S", "4e", 0.4641, 0.2319, 0.9511]], "relaxed_in": "r²SCAN", "starting_structure": "a measured one from the Crystallography Open Database"}, "values": {"sites": {"La1": {"Vzz_1e21_V_per_m2": -10.7, "asymmetry": 0.38, "Vzz_axis": "at 20° to its shortest bond (to S)", "isotope": "139La", "quadrupole_coupling_size_MHz": 53.2, "highest_NQR_line_MHz": 11.2}, "La2": {"Vzz_1e21_V_per_m2": 7.14, "asymmetry": 0.91, "Vzz_axis": "at 66° to its shortest bond (to S)", "isotope": "139La", "quadrupole_coupling_size_MHz": 35.6, "highest_NQR_line_MHz": 6.94}, "Ge": {"Vzz_1e21_V_per_m2": -5.75, "asymmetry": 0.95, "isotope": "73Ge", "quadrupole_coupling_size_MHz": 27.3, "highest_NQR_line_MHz": 4.2}, "S1": {"Vzz_1e21_V_per_m2": 11.4, "asymmetry": 0.25, "isotope": "33S", "quadrupole_coupling_size_MHz": 19.2, "highest_NQR_line_MHz": 9.69}, "S2": {"Vzz_1e21_V_per_m2": -1.92, "asymmetry": 0.23, "isotope": "33S", "quadrupole_coupling_size_MHz": 3.21, "highest_NQR_line_MHz": 1.62}, "S3": {"Vzz_1e21_V_per_m2": 14.0, "asymmetry": 0.18, "isotope": "33S", "quadrupole_coupling_size_MHz": 23.5, "highest_NQR_line_MHz": 11.8}, "S4": {"Vzz_1e21_V_per_m2": 12.3, "asymmetry": 0.04, "isotope": "33S", "quadrupole_coupling_size_MHz": 20.6, "highest_NQR_line_MHz": 10.3}, "S5": {"Vzz_1e21_V_per_m2": 16.0, "asymmetry": 0.16, "isotope": "33S", "quadrupole_coupling_size_MHz": 26.8, "highest_NQR_line_MHz": 13.5}}}, "ground_state": {"method": "r²SCAN", "program": "dft", "energy_above_hull_meV_per_atom": 0, "magnetic_order": "none"}, "notes_on_the_results": {"notes": ["Where the asymmetry is near 1, Vzz's sign and axis say little.", "The remaining notes are on the crystal's structure and ground state.", "Learned potentials relaxed some other structures of this formula and put them higher, and DFT didn't calculate them, so one may still be lower."]}, "run_times": {"this_property": ["r²SCAN single point with electric field gradients (32 atoms, 63 k-points): 19 s on 16 vCPUs (AMD EPYC)."]}}